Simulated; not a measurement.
{"material": "amorphous Dy₀.₉Al₀.₁O₁.₅ on GaN", "family": "amorphous insulators on GaN and silicon carbide", "design": {"channel": "GaN", "host": "Dy", "guest": "Al", "share": 0.1, "nitrogen": 0}, "what": "one cell of amorphous Dy₀.₉Al₀.₁O₁.₅", "formula": "Al4Dy36O60", "method": "Quenched from the melt with the learned potential PET-MAD, which also gave the vibrations, and relaxed with its cell in r²SCAN (our DFT code). The gap with vibrations is from one snapshot, so its difference from the gap at rest is noisy. A gap is at Γ. It passes over one filled level for every 20 anions, and up to as many empty ones that are spread over fewer than ten atoms. The optical permittivity is from r²SCAN in VASP.", "check_against_measurements": {"summary": "Barriers for holes were compared with 18 photoemission values from three groups, mostly of simple oxides on GaN. A change of insulator within one group's values was 0.63 eV off, against 1.03 eV for predicting no change, but among the metal oxides alone it was hardly better than predicting no change. Barriers for electrons failed the same check (1.6 eV off, no better than no change), and oxynitrides, the interface's own dipole and the other properties are unchecked.", "properties": {"barrier for holes": {"bar": "missed, with an error in a change of 0.63 eV, where 0.5 was allowed and predicting no change gives 1.03", "least_change_taken_as_resolved": "0.65 eV"}}, "failed": {"barrier for electrons": "an error in a change of 1.63 eV, against a bar of 0.50 and 1.60 for predicting no change"}}, "known_limit": "Against 12 measured cases on GaN and SiC, ten of this method's conduction edges were within about 0.8 eV, as often high as low. MgO's was about 3 eV too low, and that of an oxide of Al and Ti 1.5 eV too high. So a change in the barrier for electrons between insulators was no better than predicting none. Where our DFT code holds a lanthanide's 4f shell in the core, it uses pslibrary's PAW files with an added f projector. That projector was set by agreement with VASP, so a repeat in VASP isn't wholly independent.", "caveats": ["The learned potential treated Dy as Y. DFT has Dy with its 4f shell in the core, so the edges leave out any 4f levels.", "By our own rule, a cell is partly crystallised if its cations' strongest Bragg peak is over half a perfect crystal's. Glassy ones have 0.15 to 0.4 of it, and some lie between.", "The hybrid's gaps of these glasses can miss those of real films by about 2 eV either way. Silica's is 9.9 eV against a measured 8.9 (Afanas'ev and Stesmans, 2000), and MgO's barriers on GaN are 2.3 eV for holes and 0.1 for electrons, against a measured 1.2 and 2.8 (Supardan and colleagues, 2019)."], "quench_ps": 13.8, "partly_crystallised": false, "density_g_cm3": 7.833, "optical_permittivity_zz": 3.689, "gap_ev": {"r2scan": 4.121, "hse06": 5.106, "dielectric_dependent_pbe0": 6.03, "dielectric_dependent_pbe0_with_vibrations": 5.703}, "cations": {"Al": {"anions_around": 4.25, "median_bond_angstrom": 1.783}, "Dy": {"anions_around": 6.306, "median_bond_angstrom": 2.292}}, "largest_force_left_ev_angstrom": 0.04, "structure_from_learned_potential": {"lattice_angstrom": [[11.396, 0.0, 0.0], [0.0, 11.396, 0.0], [0.0, 0.0, 11.396]], "sites_fractional": [["O", 0.1948, 0.6179, 0.2327], ["Dy", 0.036, 0.8472, 0.9806], ["Dy", 0.9649, 0.3493, 0.3537], ["Dy", 0.5976, 0.4588, 0.9832], ["O", 0.1852, 0.827, 0.4044], ["O", 0.0752, 0.4398, 0.6971], ["O", 0.3713, 0.0123, 0.0147], ["Dy", 0.9, 0.8352, 0.2893], ["Dy", 0.9605, 0.1135, 0.1563], ["Dy", 0.464, 0.9484, 0.1703], ["O", 0.2198, 0.483, 0.0525], ["O", 0.6035, 0.5727, 0.4133], ["Dy", 0.1722, 0.0327, 0.4084], ["Dy", 0.2194, 0.0873, 0.0948], ["O", 0.337, 0.2284, 0.1489], ["O", 0.4282, 0.3667, 0.9277], ["O", 0.9017, 0.3278, 0.8389], ["O", 0.7817, 0.6489, 0.249], ["Dy", 0.7009, 0.4503, 0.2719], ["O", 0.7936, 0.8409, 0.6097], ["Dy", 0.6945, 0.1379, 0.2533], ["Al", 0.5828, 0.7318, 0.9617], ["O", 0.4061, 0.7609, 0.2187], ["O", 0.689, 0.6223, 0.9269], ["O", 0.4828, 0.8672, 0.5776], ["Dy", 0.1657, 0.3254, 0.5745], ["O", 0.6236, 0.8249, 0.8476], ["Dy", 0.5957, 0.7092, 0.2671], ["O", 0.4423, 0.6662, 0.9641], ["Dy", 0.7278, 0.9662, 0.0119], ["O", 0.5327, 0.0422, 0.3348], ["O", 0.3415, 0.3914, 0.6462], ["Dy", 0.8867, 0.4067, 0.6502], ["O", 0.851, 0.5963, 0.6741], ["O", 0.3267, 0.6292, 0.484], ["O", 0.3393, 0.836, 0.7876], ["O", 0.3626, 0.4158, 0.3096], ["Dy", 0.1399, 0.6209, 0.4249], ["O", 0.1805, 0.9568, 0.6078], ["O", 0.5931, 0.0763, 0.1043], ["O", 0.2905, 0.9967, 0.2542], ["Dy", 0.2408, 0.0081, 0.7844], ["Dy", 0.4051, 0.2104, 0.6338], ["O", 0.6499, 0.288, 0.9395], ["Dy", 0.0665, 0.6129, 0.7717], ["O", 0.9561, 0.7182, 0.4351], ["Al", 0.0925, 0.578, 0.1085], ["O", 0.0709, 0.9508, 0.1589], ["O", 0.7321, 0.1242, 0.4484], ["Al", 0.6469, 0.2122, 0.5443], ["O", 0.129, 0.6958, 0.6094], ["O", 0.7113, 0.8198, 0.377], ["Dy", 0.8918, 0.1055, 0.5537], ["O", 0.768, 0.4588, 0.087], ["O", 0.2505, 0.5998, 0.8214], ["O", 0.8321, 0.4583, 0.4417], ["O", 0.007, 0.7208, 0.1465], ["O", 0.131, 0.4279, 0.4134], ["O", 0.9936, 0.7934, 0.7879], ["Dy", 0.1995, 0.3576, 0.2095], ["O", 0.85, 0.2619, 0.2227], ["O", 0.9794, 0.9791, 0.4369], ["O", 0.9951, 0.5601, 0.9741], ["O", 0.4052, 0.1019, 0.7916], ["O", 0.5552, 0.5441, 0.1601], ["Dy", 0.9229, 0.3708, 0.0309], ["Dy", 0.4904, 0.1733, 0.9666], ["Dy", 0.8344, 0.642, 0.0674], ["Dy", 0.0082, 0.8414, 0.5861], ["O", 0.1922, 0.2131, 0.7527], ["Dy", 0.5202, 0.9493, 0.7535], ["Dy", 0.6227, 0.9485, 0.4824], ["O", 0.079, 0.2381, 0.0405], ["Dy", 0.3671, 0.5808, 0.1432], ["O", 0.5758, 0.0957, 0.6204], ["Dy", 0.797, 0.7547, 0.7822], ["O", 0.8167, 0.989, 0.1968], ["O", 0.8661, 0.1161, 0.982], ["Dy", 0.0269, 0.1731, 0.855], ["Dy", 0.7849, 0.6507, 0.4851], ["O", 0.9846, 0.2656, 0.5325], ["Dy", 0.304, 0.7922, 0.5772], ["O", 0.1191, 0.0149, 0.9258], ["O", 0.8455, 0.8161, 0.9732], ["O", 0.2906, 0.1801, 0.4822], ["O", 0.0204, 0.454, 0.1865], ["O", 0.0992, 0.1916, 0.2842], ["O", 0.5265, 0.2966, 0.5023], ["Dy", 0.2722, 0.4117, 0.8447], ["O", 0.7514, 0.2678, 0.6399], ["O", 0.2118, 0.7572, 0.0086], ["O", 0.5939, 0.2958, 0.265], ["Dy", 0.2102, 0.8131, 0.2156], ["Dy", 0.4387, 0.4827, 0.4732], ["Al", 0.3125, 0.7214, 0.8938], ["O", 0.6111, 0.8146, 0.092], ["Dy", 0.4273, 0.2227, 0.3208], ["O", 0.9113, 0.0802, 0.7341], ["O", 0.63, 0.0572, 0.871], ["Dy", 0.7559, 0.189, 0.823]]}, "structure_after_r2scan": {"lattice_angstrom": [[11.636, -0.159, -0.191], [-0.159, 11.404, 0.003], [-0.191, 0.003, 11.056]], "sites_fractional": [["O", 0.1978, 0.6132, 0.2347], ["Dy", 0.0331, 0.8465, 0.9839], ["Dy", 0.9609, 0.3539, 0.3517], ["Dy", 0.601, 0.4511, 0.994], ["O", 0.1852, 0.8261, 0.407], ["O", 0.0805, 0.4382, 0.6959], ["O", 0.3586, 0.0248, 0.0041], ["Dy", 0.903, 0.8414, 0.291], ["Dy", 0.96, 0.1084, 0.1571], ["Dy", 0.4553, 0.9479, 0.1586], ["O", 0.2171, 0.481, 0.0498], ["O", 0.6027, 0.5797, 0.4232], ["Dy", 0.1721, 0.0312, 0.4067], ["Dy", 0.2132, 0.0925, 0.0989], ["O", 0.3242, 0.2371, 0.1535], ["O", 0.4345, 0.362, 0.9293], ["O", 0.9062, 0.3222, 0.8367], ["O", 0.7802, 0.6559, 0.258], ["Dy", 0.6915, 0.4587, 0.2864], ["O", 0.8051, 0.8239, 0.6151], ["Dy", 0.6931, 0.1436, 0.2381], ["Al", 0.581, 0.7264, 0.9607], ["O", 0.405, 0.7605, 0.2209], ["O", 0.6844, 0.6175, 0.9344], ["O", 0.4774, 0.8695, 0.5648], ["Dy", 0.1682, 0.322, 0.5754], ["O", 0.6267, 0.8196, 0.8443], ["Dy", 0.5963, 0.7168, 0.269], ["O", 0.4395, 0.6673, 0.9663], ["Dy", 0.725, 0.9585, 0.0083], ["O", 0.5261, 0.0505, 0.3208], ["O", 0.3457, 0.3917, 0.6442], ["Dy", 0.8924, 0.4051, 0.6493], ["O", 0.8561, 0.589, 0.6818], ["O", 0.3169, 0.6288, 0.4918], ["O", 0.3456, 0.8374, 0.7882], ["O", 0.3673, 0.426, 0.3092], ["Dy", 0.1331, 0.622, 0.4304], ["O", 0.1832, 0.9616, 0.6148], ["O", 0.5893, 0.0687, 0.0923], ["O", 0.2895, 0.9926, 0.2503], ["Dy", 0.2502, 0.0095, 0.8009], ["Dy", 0.4115, 0.2148, 0.628], ["O", 0.6596, 0.2867, 0.9333], ["Dy", 0.0696, 0.6095, 0.7796], ["O", 0.958, 0.7219, 0.4398], ["Al", 0.0932, 0.5738, 0.1076], ["O", 0.0658, 0.9471, 0.1713], ["O", 0.7259, 0.1296, 0.4377], ["Al", 0.648, 0.2155, 0.5384], ["O", 0.1271, 0.7011, 0.6168], ["O", 0.713, 0.8305, 0.3814], ["Dy", 0.8889, 0.1061, 0.5404], ["O", 0.7688, 0.4563, 0.1024], ["O", 0.2537, 0.5965, 0.8186], ["O", 0.8347, 0.4592, 0.4407], ["O", 0.0145, 0.7156, 0.151], ["O", 0.1322, 0.4268, 0.4127], ["O", 0.9917, 0.7873, 0.7954], ["Dy", 0.1945, 0.3594, 0.2184], ["O", 0.855, 0.2549, 0.2171], ["O", 0.9805, 0.9782, 0.4356], ["O", 0.9904, 0.557, 0.9737], ["O", 0.4131, 0.0985, 0.7814], ["O", 0.5569, 0.5497, 0.1653], ["Dy", 0.9148, 0.3635, 0.0331], ["Dy", 0.4985, 0.1715, 0.953], ["Dy", 0.8391, 0.6357, 0.0768], ["Dy", 0.0088, 0.8449, 0.5971], ["O", 0.199, 0.2178, 0.7663], ["Dy", 0.5204, 0.9433, 0.7459], ["Dy", 0.6096, 0.9584, 0.4677], ["O", 0.0714, 0.2384, 0.0428], ["Dy", 0.3683, 0.5764, 0.1492], ["O", 0.5769, 0.0979, 0.6125], ["Dy", 0.8001, 0.7424, 0.7894], ["O", 0.8115, 0.9915, 0.1967], ["O", 0.8655, 0.1086, 0.9765], ["Dy", 0.0294, 0.1729, 0.8511], ["Dy", 0.7879, 0.6604, 0.4905], ["O", 0.9865, 0.2647, 0.5312], ["Dy", 0.299, 0.7965, 0.5793], ["O", 0.1143, 0.0161, 0.9291], ["O", 0.8453, 0.8116, 0.9837], ["O", 0.2934, 0.1831, 0.4779], ["O", 0.0201, 0.4524, 0.1864], ["O", 0.1006, 0.188, 0.2881], ["O", 0.5322, 0.3037, 0.496], ["Dy", 0.2746, 0.4086, 0.8507], ["O", 0.7564, 0.2675, 0.6344], ["O", 0.2087, 0.7614, 0.9999], ["O", 0.5919, 0.2999, 0.2399], ["Dy", 0.2102, 0.8081, 0.2159], ["Dy", 0.4348, 0.4929, 0.4828], ["Al", 0.3129, 0.7206, 0.8928], ["O", 0.6043, 0.8169, 0.0912], ["Dy", 0.4318, 0.2327, 0.3145], ["O", 0.9116, 0.0759, 0.7244], ["O", 0.6312, 0.0542, 0.8631], ["Dy", 0.7609, 0.1823, 0.8175]]}, "run_times": ["r²SCAN and HSE06 on the channel's crystal in our DFT code (4 atoms): 11 s on 16 vCPUs (Intel Xeon).", "melt, quench and vibrations of the glass with PET-MAD, 6 runs (100 atoms): 1,409 to 1,731 s each on 4 vCPUs (AMD EPYC).", "r²SCAN relaxation of the glass in our DFT code, 6 runs (100 atoms): 188 to 590 s each on 16 vCPUs (Intel Xeon).", "levels of the glass in our DFT code, once with HSE06 and twice with dielectric-dependent PBE0, 6 runs (100 atoms): 332 to 655 s each on 16 vCPUs (Intel Xeon).", "melt and quench of the insulator on the channel with PET-MAD, 10 runs (282 atoms): 509 to 1,681 s each on 16 vCPUs (AMD EPYC, Intel Xeon).", "r²SCAN relaxation of the stack in our DFT code, 10 runs (372 atoms): 455 to 1,634 s each on 16 vCPUs (Intel Xeon)."]}